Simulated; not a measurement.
{"formula": "Co3Pd3Pt2", "space_group": "Cmmm", "property": "plasma frequency and Fermi velocity", "method": {"name": "r²SCAN", "program": "The DFT code and BoltzTraP2 26.3.1", "known_error": "In our tests on 28 metals, its plasma frequencies missed the measured ones by 13% in the median and were mostly too high, most of all in the magnets Fe and FeSn, at 1.7 and 2.6 times the measured."}, "notes": ["BoltzTraP2 interpolated the bands from 2025 irreducible k-points. The sums over the Fermi surface are at 300 K, without spin–orbit coupling. The plasma frequency is Drude's, unscreened. All electrons are taken to have one mean free path λ, which isn't calculated. Correlations that make electrons heavier are left out.", "These are the figures of the magnetic order that is given, and can change much with that order.", "The remaining notes are on the crystal's structure and ground state.", "r²SCAN puts the magnetic metals Cr, Fe and Co too low in energy beside many of their compounds, so one that has been made can seem unstable, most of all where that element is among its competing phases.", "r²SCAN can give a metal moments that are too large, or that the real one lacks, and can choose the wrong order."], "values": {"plasma_frequency_eV": 5.69, "rms_fermi_velocity_1e5_m_per_s": 5.67, "resistivity_times_mean_free_path_1e-16_ohm_m2": 10.5, "lowest_plasma_frequency_eV": 5.32, "highest_plasma_frequency_eV": 6.02, "resistivity_times_mean_free_path_along_best_axis_1e-16_ohm_m2": 9.24, "resistivity_times_mean_free_path_along_worst_axis_1e-16_ohm_m2": 12.1, "spin_polarisation_of_current_percent": 51}, "structure": {"cell": {"a": 7.608, "b": 7.812, "c": 3.717}, "sites": [["Co", "2a", 0, 0, 0], ["Co", "4j", 0, 0.2468, 0.5], ["Pd", "2b", 0.5, 0, 0], ["Pd", "4h", 0.2384, 0, 0.5], ["Pt", "4e", 0.25, 0.25, 0]], "relaxed_in": "r²SCAN", "starting_structure": "a calculated one from the Open Quantum Materials Database"}, "ground_state": {"method": "r²SCAN", "program": "dft", "energy_above_hull_meV_per_atom": 33, "magnetic_order": "ferromagnetic"}, "notes_on_the_results": {"notes": ["The plasma frequency is 6.02 eV along c, 5.71 along b and 5.32 along a, with a root mean square of 5.69.", "The resistivity times λ is 9.24 × 10⁻¹⁶ Ω m² along c, 10.4 along b and 12.1 along a, with a harmonic mean of 10.5.", "The mean plasma frequency is 4.94 eV for the majority spin and 2.83 eV for the minority spin, which add in squares. In these sums the two spins have 0.16 and 0.37 states per eV and atom, with root-mean-square velocities of 8.90 and 3.39 × 10⁵ m/s. With one relaxation time, the current's spin polarisation is 51%, in favour of the majority spin."]}, "run_times": {"this_property": ["r²SCAN single point with band energies, 12 runs (8 atoms, 800 k-points, spin-polarised): from 23 s (bands at 124 k-points) to 45 s (bands at 405 k-points) on 16 vCPUs (AMD EPYC), summing to 6.4 min.", "BoltzTraP2, band interpolation and Boltzmann transport, 4 runs (8 atoms): from 25 s (14 bands, 124 irreducible k-points) to 53 s (16 bands, 2,025 irreducible k-points) on 4 vCPUs (AMD EPYC), summing to 2.4 min.", "Together these used 1.9 vCPU-hours."]}}